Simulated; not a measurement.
{"formula": "RaMnSbF", "space_group": "P4/nmm", "property": "magnetocrystalline anisotropy and orbital moments", "method": {"name": "r²SCAN with spin–orbit coupling, in the projected form, by second variation", "program": "dft", "known_error": "On insulators with first-row d³ or high-spin d⁵ ions in our tests, it missed the measured anisotropy by up to 0.35 meV per magnetic atom. On eight of those in the DFT code, second variation missed by up to 0.13 meV, which was half of that crystal's measured value, and gave the wrong sign for one with a tiny anisotropy. r²SCAN has no unique form for spins that can tilt. On 60 random magnets with small cells, in the DFT code but with older PAW data and coarser k-meshes, the spin–orbit part in its multicollinear form, which we trust less, differed from the projected form's by a median of 21%, and had the other sign for 6. In the projected form, second variation came within 10% of self-consistent runs for 56 of the 58 of those that had both."}, "notes": ["These values belong to the calculated collinear order, which may well not be the real one, and another order would have others.", "In the calculated order, spins are opposed in all of the Mn–Mn pairs at 3.21 Å and in none at 4.54 Å. The real crystal's pattern can be another.", "With so heavy an element, second variation can be a third off a self-consistent result.", "None of the insulators with first-row d³ or high-spin d⁵ ions that we set against measurement had a measured anisotropy over 0.3 meV per magnetic atom. Where the calculated one was larger, PBE and r²SCAN have differed by as much as a factor of two or three.", "The anisotropy is for 0 K, and includes the dipolar energy. We haven't tested the orbital moments against measurements.", "The remaining notes are on the crystal's structure and ground state.", "Nearly all the compounds of Ra from which the hull is built are copies of like elements' compounds, so a missing competing phase is likelier than usual.", "Without a U, the gap in r²SCAN+rVV10 of a compound with moments on an open d shell can be several times too narrow.", "With spin–orbit coupling a gap in r²SCAN+rVV10 is usually too narrow, so it needn't be nearer the real one than the gap without.", "r²SCAN+rVV10 can choose the wrong magnetic order, or give one to a crystal that really has none."], "values": {"anisotropy_constant_MJ_per_m3": 0.63, "anisotropy_energy_meV_per_magnetic_atom": 0.4, "easy_axis": "c", "direction_is_clear_of_the_known_error": true, "orbital_moments_μB": {"spins along c": {"Mn": 0.033}, "spins along a": {"Mn": 0.023}}}, "structure": {"origin_choice": 2, "cell": {"a": 4.537, "c": 9.963}, "sites": [["Ra", "2c", 0.25, 0.25, 0.3489], ["Mn", "2a", 0.75, 0.25, 0], ["Sb", "2c", 0.25, 0.25, 0.841], ["F", "2b", 0.75, 0.25, 0.5]], "relaxed_in": "r²SCAN+rVV10", "starting_structure": "a guess, made by putting other elements into another crystal's structure, with its cell estimated from like compounds, by learned potentials and a fit to DFT's volumes"}, "ground_state": {"method": "r²SCAN+rVV10", "program": "dft", "energy_above_hull_meV_per_atom": 0, "magnetic_order": "antiferromagnetic"}, "notes_on_the_results": {"notes": ["Spin–orbit coupling is added to the collinear state by second variation. In r²SCAN the spin moments within atomic spheres are Mn ±4.21 μB. Without spin–orbit coupling, and on a rough k-mesh, the gap is about 1.2 eV.", "The easy axis is c. Spins at right angles to it, along a, cost 0.40 meV per magnetic atom more, so K = 0.63 MJ/m³, to within about 0.02 from the k-points and their smearing.", "In meV per magnetic atom, the energy along a less that along c is made of +0.344 from spin–orbit coupling in second variation and +0.060 from the dipolar fields between the atoms (without a sample's shape). Half the change in each element's spin–orbit energy is Ra +0.035, Mn +0.130, Sb +0.179, F +0.000. That splits what two elements cause together equally between them, and would add up to the first part if second order were exact.", "Orbital moments are means over a site's atoms, projected on orthogonalised (Löwdin) atomic orbitals, in second variation, and positive where parallel to the atom's spin.", "The dipolar part is summed over the spin density of the run without spin–orbit coupling. It leaves out each atom's field on itself, taking an atom to be all the points that lie nearest to it. With touching spheres as the atoms, it would be +0.061 meV per magnetic atom, in place of +0.060.", "In its projected form, r²SCAN sees the spin density only along the direction that is being tested, so a tilt of the spins away from that direction has no exchange field.", "The finest k-mesh has 2,025 points, with a smearing of 0.05 eV. The directions are compared by their free energies at that smearing. The PAW data and the cutoff, of 627 eV, are the defaults of the DFT code."]}, "run_times": {"this_property": ["r²SCAN single point (8 atoms, 75 k-points, spin-polarised): 12 s on 4 vCPUs (Intel Xeon).", "NumPy and SciPy, dipolar sum over the spin density: 5 s on 4 vCPUs (Intel Xeon).", "r²SCAN single point with force-theorem magnetic anisotropy, continued from the converged state, 2 runs (8 atoms, 75 k-points, spin-polarised): 1.7 min (600-point k-mesh for the non-self-consistent bands) and 2.7 min (2,025-point k-mesh for the non-self-consistent bands) on 4 vCPUs (Intel Xeon).", "Together these used 19 vCPU-minutes."]}}